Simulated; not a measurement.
{"material": "ScRh on O-terminated diamond(001)", "family": "contacts to diamond", "design": {"semiconductor": "diamond", "face": "(001)", "contact": "ScRh", "termination": "O"}, "name": "ScRh on O-terminated diamond(001)", "semiconductor": "diamond", "semiconductor_face": "(001)", "contact": "ScRh", "contact_structure": "relaxed from COD 2310892", "contact_space_group": "Pm-3m", "spin": "none, so any magnetic order is left out", "terminating_element": "O", "segregated_element": null, "method": "Periodic cells of alternating semiconductor and contact, each with two interfaces and its own orientation of the contact, which takes the strain. The learned potential PET-MAD chose each cell's endings and arrangement. Our DFT code then relaxed all but the semiconductor's middle in r²SCAN (PAW, 480 eV). A barrier joins r²SCAN's Fermi level to the bulk's HSE06 band edges through the electrostatic potential in that middle, with spin–orbit coupling in the valence edge. It and the interface energy are means of the cell's two interfaces. The interface energy is against the bulk semiconductor and the strained contact, whose strain energy is the learned potential's, at the chemical potentials given, which are in the middle of any range that is left free, and against the pure element for any added atoms. That with no reservoir has each cell at the potentials that favour it least, of those that the two crystals allow. A relaxation has settled once its forces are under 0.12 eV/Å and the next step promises under 0.03 eV, or once they are under 0.35 eV/Å and two steps have gained under 0.03 eV.", "check_against_measurements": {"summary": "This method failed its comparison with measurements on such contacts. Against published hole barriers of 38 contacts on bare or terminated diamond, it was 0.62 eV off (root mean square), and 0.31 eV too high on average. The difference between two contacts or terminations was 0.66 eV off, which ties with the 0.67 eV of predicting none. Compounds and interface energies are unchecked. That comparison came before terminated faces were made to keep their order, and a rerun of most of those cases was no better. The calculated gap is 5.30 eV, against a measured 5.47 (as quoted by Baumann and Nemanich, Journal of Applied Physics 83, 2072, 1998). So these values are this method's, and aren't known to be a real contact's.", "properties": {}}, "notes": ["with one cell, the barrier is that of the arrangement found, and another search could give a different one", "the interface energy includes the added atoms' binding, against their own gas or crystal, so it can be negative", "every interface is clean and at 0 K; the search lets the outer 3 to 4 Å of each crystal mix, which for a reactive metal can take up most or all of the contact, as that may be only 11 Å thick", "the search is short and can miss the lowest arrangement, and the barriers have no image lowering or band bending", "the k-mesh is shifted to leave out the zone's centre, so states at a band's very edge aren't sampled; a negative barrier means that the Fermi level lies in the band, and its size is rough", "VASP supplied the band edges' small steps from the k-mesh to the true extrema, and the spin–orbit shift", "each face has one terminating atom for each of its outer atoms, and the search favoured arrangements that keep that layer on it under the contact"], "electron_barrier_eV": 3.75, "hole_barrier_eV": 1.54, "hse06_band_gap_eV": 5.3, "interface_energy_J_per_m2": -5.69, "interface_energy_with_no_reservoir_J_per_m2": -4.83, "values_are": "means over the cells", "cells_without_a_result": 0, "barrier_standard_error_eV": 0.52, "barrier_standard_error_is": "from the 0.52 eV by which such a contact's cells usually scatter", "chemical_potentials_against_the_elements_eV": {"C": 0.0, "Sc": -1.09, "Rh": -1.09}, "cells": [{"contact_face": "(100)", "contact_strains_percent": [-0.8, -0.8], "area_angstrom2": 50.7, "formula": "C160O16Rh20Sc25", "electron_barrier_eV": 3.75, "hole_barrier_eV": 1.54, "interface_energy_J_per_m2": -5.69, "k_mesh": [4, 4, 1], "largest_force_eV_per_angstrom": 0.271, "relaxation_settled": true, "thickest_mixed_layer_angstrom": 0.0, "contact_atoms": 45, "contact_atoms_over_3.6_angstrom_from_the_semiconductors": 35, "structure_from_the_learned_potential": {"lattice_angstrom": [[5.035, 5.035, 0.0], [-5.035, 5.035, 0.0], [-1.266, 0.005, 35.344]], "species": ["Sc", "Sc", "Sc", "Sc", "Sc", "Rh", "Rh", "Rh", "Rh", "Rh", "Sc", "Sc", "Sc", "Sc", "Sc", "O", "O", "O", "O", "O", "O", "O", "O", "C", "C", "C", "C", "C", "C", "C", "C", "C", "C", "C", "C", "C", "C", "C", "C", "C", "C", "C", "C", "C", "C", "C", "C", "C", "C", "C", "C", "C", "C", "C", "C", "C", "C", "C", "C", "C", "C", "C", "C", "C", "C", "C", "C", "C", "C", "C", "C", "C", "C", "C", "C", "C", "C", "C", "C", "C", "C", "C", "C", "C", "C", "C", "C", "C", "C", "C", "C", "C", "C", "C", "C", "C", "C", "C", "C", "C", "C", "C", "C", "C", "C", "C", "C", "C", "C", "C", "C", "C", "C", "C", "C", "C", "C", "C", "C", "C", "C", "C", "C", "C", "C", "C", "C", "C", "C", "C", "C", "C", "C", "C", "C", "C", "C", "C", "C", "C", "C", "C", "C", "C", "C", "C", "C", "C", "C", "C", "C", "C", "C", "C", "C", "C", "C", "C", "C", "C", "C", "C", "C", "C", "C", "C", "C", "C", "C", "C", "C", "C", "C", "C", "C", "C", "C", "C", "C", "C", "C", "C", "C", "O", "O", "O", "O", "O", "O", "O", "O", "Sc", "Sc", "Sc", "Sc", "Sc", "Rh", "Rh", "Rh", "Rh", "Rh", "Sc", "Sc", "Sc", "Sc", "Sc", "Rh", "Rh", "Rh", "Rh", "Rh", "Sc", "Sc", "Sc", "Sc", "Sc", "Rh", "Rh", "Rh", "Rh", "Rh"], "cartesian_positions_angstrom": [[3.777, 6.293, -13.117], [-0.272, 4.27, -13.051], [2.791, 3.279, -13.054], [-3.263, 5.316, -13.037], [0.748, 7.27, -13.036], [-0.196, 9.391, -11.566], [-2.321, 3.2, -11.564], [1.804, 5.248, -11.537], [0.716, 2.308, -11.535], [-1.259, 6.297, -11.484], [-1.254, 1.259, -9.732], [-0.904, 4.111, -9.66], [-1.613, 8.482, -9.666], [1.015, 6.538, -9.399], [-3.524, 6.066, -9.395], [-0.08, 2.531, -8.457], [2.603, 5.027, -8.459], [5.028, 5.066, -8.413], [-2.493, 2.496, -8.411], [-2.319, 4.953, -8.372], [-0.188, 7.651, -8.375], [0.13, 5.11, -8.264], [2.387, 2.466, -8.264], [-0.436, 2.53, -7.1], [4.611, 5.044, -7.083], [2.959, 5.032, -7.1], [-2.082, 2.514, -7.078], [-2.027, 5.026, -7.041], [-0.486, 7.568, -7.045], [-0.392, 5.052, -7.002], [-2.126, 7.542, -7.003], [-0.084, 1.269, -6.262], [2.602, 6.293, -6.265], [-0.085, 8.824, -6.249], [-0.068, 3.776, -6.227], [-2.419, 3.77, -6.245], [2.583, 3.784, -6.232], [-0.08, 6.306, -6.218], [-2.434, 6.286, -6.212], [1.264, 8.812, -5.435], [1.262, 6.299, -5.425], [-3.778, 6.289, -5.424], [1.259, 3.779, -5.405], [3.773, 6.297, -5.276], [3.778, 3.788, -5.266], [-1.251, 3.769, -5.252], [-1.254, 6.295, -5.247], [1.259, 7.558, -4.499], [-3.782, 5.036, -4.501], [1.255, 5.043, -4.489], [1.261, 2.511, -4.491], [-1.255, 2.509, -4.41], [3.775, 5.043, -4.411], [-1.259, 7.558, -4.406], [-1.254, 5.042, -4.402], [0.0, 0.0, -3.561], [0.0, 2.518, -3.561], [-2.518, 2.518, -3.561], [-2.518, 5.036, -3.561], [2.518, 2.518, -3.561], [2.518, 5.036, -3.561], [0.0, 5.036, -3.561], [0.0, 7.553, -3.561], [0.0, 1.259, -2.67], [0.0, 3.777, -2.67], [-2.518, 3.777, -2.67], [-2.518, 6.294, -2.67], [2.518, 3.777, -2.67], [2.518, 6.294, -2.67], [0.0, 6.294, -2.67], [0.0, 8.812, -2.67], [-3.777, 3.777, -1.78], [1.259, 1.259, -1.78], [-1.259, 1.259, -1.78], [-1.259, 3.777, -1.78], [-1.259, 6.294, -1.78], [3.777, 3.777, -1.78], [1.259, 3.777, -1.78], [1.259, 6.294, -1.78], [-3.777, 5.036, -0.89], [1.259, 2.518, -0.89], [-1.259, 2.518, -0.89], [-1.259, 5.036, -0.89], [-1.259, 7.553, -0.89], [3.777, 5.036, -0.89], [1.259, 5.036, -0.89], [1.259, 7.553, -0.89], [-2.518, 2.518, 0.0], [-2.518, 5.036, 0.0], [0.0, 0.0, 0.0], [0.0, 2.518, 0.0], [0.0, 5.036, 0.0], [0.0, 7.553, 0.0], [2.518, 2.518, 0.0], [2.518, 5.036, 0.0], [-2.518, 3.777, 0.89], [-2.518, 6.294, 0.89], [0.0, 1.259, 0.89], [0.0, 3.777, 0.89], [0.0, 6.294, 0.89], [0.0, 8.812, 0.89], [2.518, 3.777, 0.89], [2.518, 6.294, 0.89], [-1.259, 1.259, 1.78], [-1.259, 3.777, 1.78], [-3.777, 3.777, 1.78], [1.259, 1.259, 1.78], [1.259, 3.777, 1.78], [1.259, 6.294, 1.78], [-1.259, 6.294, 1.78], [3.777, 3.777, 1.78], [-1.259, 2.518, 2.67], [-1.259, 5.036, 2.67], [-3.777, 5.036, 2.67], [1.259, 2.518, 2.67], [1.259, 5.036, 2.67], [1.259, 7.553, 2.67], [-1.259, 7.553, 2.67], [3.777, 5.036, 2.67], [0.0, 0.0, 3.561], [0.0, 2.518, 3.561], [-2.518, 2.518, 3.561], [-2.518, 5.036, 3.561], [2.518, 2.518, 3.561], [2.518, 5.036, 3.561], [0.0, 5.036, 3.561], [0.0, 7.553, 3.561], [-0.001, 6.293, 4.444], [-0.001, 1.263, 4.442], [-0.001, 3.771, 4.442], [-0.002, 8.816, 4.451], [-2.517, 6.291, 4.454], [2.52, 3.777, 4.454], [-2.517, 3.777, 4.457], [2.515, 6.298, 4.457], [1.245, 1.254, 5.337], [-1.247, 6.294, 5.341], [1.242, 6.29, 5.342], [-1.244, 1.255, 5.338], [-1.247, 8.809, 5.342], [-1.244, 3.774, 5.345], [1.245, 3.776, 5.336], [1.245, 8.81, 5.34], [-1.246, 7.553, 6.229], [1.244, 7.549, 6.232], [1.245, 2.519, 6.221], [-1.246, 2.511, 6.229], [-1.251, 5.035, 6.228], [1.24, 5.034, 6.231], [-3.79, 5.029, 6.229], [3.786, 5.032, 6.227], [2.516, 2.521, 7.065], [-2.517, 5.031, 7.065], [2.516, 5.037, 7.075], [2.52, 7.544, 7.075], [0.001, 2.517, 7.161], [-0.008, 5.034, 7.162], [0.001, 7.56, 7.172], [5.031, 5.027, 7.166], [-2.52, 6.294, 7.905], [-2.52, 3.764, 7.924], [2.51, 3.787, 7.933], [2.515, 6.29, 7.941], [-0.004, 3.774, 8.084], [-0.006, 6.298, 8.089], [-0.009, 1.251, 8.083], [-0.006, 8.816, 8.101], [-1.35, 6.311, 8.877], [-3.698, 6.276, 8.87], [1.325, 3.77, 8.902], [-1.335, 3.776, 8.897], [-3.689, 3.764, 8.917], [3.686, 3.789, 8.914], [1.333, 6.285, 8.926], [3.69, 6.295, 8.927], [1.65, 2.492, 9.663], [-1.657, 5.056, 9.66], [-1.752, 7.569, 9.702], [-3.291, 5.024, 9.707], [1.691, 7.537, 9.739], [1.698, 5.023, 9.755], [3.342, 5.041, 9.742], [-1.698, 2.526, 9.757], [-1.132, 5.097, 10.92], [1.123, 2.449, 10.924], [-1.463, 7.636, 11.033], [-3.581, 4.947, 11.04], [1.267, 7.518, 11.07], [3.758, 5.058, 11.072], [1.339, 5.024, 11.116], [-1.34, 2.521, 11.119], [-0.254, 6.528, 12.055], [0.239, 1.023, 12.047], [2.156, 3.439, 12.324], [-2.16, 4.109, 12.323], [2.513, 6.292, 12.394], [-2.52, 6.29, 14.145], [0.533, 5.244, 14.2], [-0.547, 2.3, 14.199], [1.451, 8.232, 14.228], [3.574, 4.346, 14.228], [-0.518, 7.268, 15.697], [-4.526, 5.313, 15.696], [1.527, 3.278, 15.714], [-1.536, 4.268, 15.714], [2.513, 6.292, 15.776], [-2.526, 6.293, 17.392], [1.49, 8.317, 17.405], [0.485, 5.277, 17.404], [-0.501, 2.274, 17.404], [3.53, 4.269, 17.404], [-4.539, 5.289, 19.002], [-0.509, 7.298, 19.003], [-1.522, 4.277, 19.003], [2.511, 6.293, 19.002], [1.508, 3.275, 19.002], [-2.526, 6.296, 20.614], [1.49, 8.32, 20.601], [0.484, 5.279, 20.601], [-0.502, 2.277, 20.601], [3.529, 4.272, 20.601]]}, "structure_relaxed_in_r2scan": {"lattice_angstrom": [[5.035, 5.035, 0.0], [-5.035, 5.035, 0.0], [-1.259, -0.001, 35.354]], "species": ["Sc", "Sc", "Sc", "Sc", "Sc", "Rh", "Rh", "Rh", "Rh", "Rh", "Sc", "Sc", "Sc", "Sc", "Sc", "O", "O", "O", "O", "O", "O", "O", "O", "C", "C", "C", "C", "C", "C", "C", "C", "C", "C", "C", "C", "C", "C", "C", "C", "C", "C", "C", "C", "C", "C", "C", "C", "C", "C", "C", "C", "C", "C", "C", "C", "C", "C", "C", "C", "C", "C", "C", "C", "C", "C", "C", "C", "C", "C", "C", "C", "C", "C", "C", "C", "C", "C", "C", "C", "C", "C", "C", "C", "C", "C", "C", "C", "C", "C", "C", "C", "C", "C", "C", "C", "C", "C", "C", "C", "C", "C", "C", "C", "C", "C", "C", "C", "C", "C", "C", "C", "C", "C", "C", "C", "C", "C", "C", "C", "C", "C", "C", "C", "C", "C", "C", "C", "C", "C", "C", "C", "C", "C", "C", "C", "C", "C", "C", "C", "C", "C", "C", "C", "C", "C", "C", "C", "C", "C", "C", "C", "C", "C", "C", "C", "C", "C", "C", "C", "C", "C", "C", "C", "C", "C", "C", "C", "C", "C", "C", "C", "C", "C", "C", "C", "C", "C", "C", "C", "C", "C", "C", "C", "O", "O", "O", "O", "O", "O", "O", "O", "Sc", "Sc", "Sc", "Sc", "Sc", "Rh", "Rh", "Rh", "Rh", "Rh", "Sc", "Sc", "Sc", "Sc", "Sc", "Rh", "Rh", "Rh", "Rh", "Rh", "Sc", "Sc", "Sc", "Sc", "Sc", "Rh", "Rh", "Rh", "Rh", "Rh"], "cartesian_positions_angstrom": [[3.776, 6.295, -13.086], [-0.283, 4.266, -13.063], [2.799, 3.29, -13.062], [-3.272, 5.326, -13.03], [0.752, 7.265, -13.03], [-0.178, 9.403, -11.581], [-2.342, 3.187, -11.582], [1.766, 5.22, -11.54], [0.749, 2.335, -11.54], [-1.259, 6.294, -11.514], [-1.262, 1.26, -9.686], [-0.832, 4.14, -9.74], [-1.69, 8.452, -9.739], [0.999, 6.552, -9.381], [-3.523, 6.039, -9.38], [-0.115, 2.544, -8.457], [2.626, 5.01, -8.458], [5.048, 5.084, -8.389], [-2.537, 2.471, -8.39], [-2.298, 4.924, -8.396], [-0.224, 7.665, -8.394], [0.132, 5.114, -8.266], [2.379, 2.441, -8.267], [-0.46, 2.526, -7.096], [4.616, 5.041, -7.072], [2.97, 5.026, -7.096], [-2.106, 2.512, -7.073], [-2.022, 5.018, -7.058], [-0.501, 7.573, -7.056], [-0.396, 5.054, -7.005], [-2.126, 7.532, -7.005], [-0.079, 1.264, -6.26], [2.592, 6.288, -6.26], [-0.082, 8.816, -6.247], [-0.073, 3.772, -6.24], [-2.438, 3.774, -6.246], [2.583, 3.78, -6.241], [-0.08, 6.309, -6.226], [-2.442, 6.279, -6.223], [1.257, 8.812, -5.422], [1.258, 6.304, -5.423], [-3.781, 6.287, -5.424], [1.254, 3.776, -5.425], [3.774, 6.292, -5.277], [3.773, 3.784, -5.267], [-1.26, 3.767, -5.263], [-1.26, 6.296, -5.253], [1.262, 7.554, -4.494], [-3.781, 5.037, -4.495], [1.257, 5.036, -4.499], [1.261, 2.517, -4.498], [-1.258, 2.512, -4.414], [3.777, 5.036, -4.413], [-1.261, 7.556, -4.406], [-1.256, 5.035, -4.408], [0.0, 0.0, -3.561], [0.0, 2.518, -3.561], [-2.518, 2.518, -3.561], [-2.518, 5.036, -3.561], [2.518, 2.518, -3.561], [2.518, 5.036, -3.561], [0.0, 5.036, -3.561], [0.0, 7.553, -3.561], [0.0, 1.259, -2.67], [0.0, 3.777, -2.67], [-2.518, 3.777, -2.67], [-2.518, 6.294, -2.67], [2.518, 3.777, -2.67], [2.518, 6.294, -2.67], [0.0, 6.294, -2.67], [0.0, 8.812, -2.67], [-3.777, 3.777, -1.78], [1.259, 1.259, -1.78], [-1.259, 1.259, -1.78], [-1.259, 3.777, -1.78], [-1.259, 6.294, -1.78], [3.777, 3.777, -1.78], [1.259, 3.777, -1.78], [1.259, 6.294, -1.78], [-3.777, 5.036, -0.89], [1.259, 2.518, -0.89], [-1.259, 2.518, -0.89], [-1.259, 5.036, -0.89], [-1.259, 7.553, -0.89], [3.777, 5.036, -0.89], [1.259, 5.036, -0.89], [1.259, 7.553, -0.89], [-2.518, 2.518, 0.0], [-2.518, 5.036, 0.0], [0.0, 0.0, 0.0], [0.0, 2.518, 0.0], [0.0, 5.036, 0.0], [0.0, 7.553, 0.0], [2.518, 2.518, 0.0], [2.518, 5.036, 0.0], [-2.518, 3.777, 0.89], [-2.518, 6.294, 0.89], [0.0, 1.259, 0.89], [0.0, 3.777, 0.89], [0.0, 6.294, 0.89], [0.0, 8.812, 0.89], [2.518, 3.777, 0.89], [2.518, 6.294, 0.89], [-1.259, 1.259, 1.78], [-1.259, 3.777, 1.78], [-3.777, 3.777, 1.78], [1.259, 1.259, 1.78], [1.259, 3.777, 1.78], [1.259, 6.294, 1.78], [-1.259, 6.294, 1.78], [3.777, 3.777, 1.78], [-1.259, 2.518, 2.67], [-1.259, 5.036, 2.67], [-3.777, 5.036, 2.67], [1.259, 2.518, 2.67], [1.259, 5.036, 2.67], [1.259, 7.553, 2.67], [-1.259, 7.553, 2.67], [3.777, 5.036, 2.67], [0.0, 0.0, 3.561], [0.0, 2.518, 3.561], [-2.518, 2.518, 3.561], [-2.518, 5.036, 3.561], [2.518, 2.518, 3.561], [2.518, 5.036, 3.561], [0.0, 5.036, 3.561], [0.0, 7.553, 3.561], [0.003, 6.294, 4.444], [-0.001, 1.259, 4.446], [-0.0, 3.776, 4.445], [-0.0, 8.813, 4.444], [-2.514, 6.294, 4.454], [2.521, 3.777, 4.457], [-2.521, 3.776, 4.454], [2.514, 6.294, 4.455], [1.247, 1.259, 5.339], [-1.242, 6.295, 5.34], [1.244, 6.292, 5.344], [-1.248, 1.26, 5.339], [-1.242, 8.81, 5.343], [-1.248, 3.776, 5.338], [1.246, 3.773, 5.339], [1.244, 8.813, 5.34], [-1.238, 7.553, 6.234], [1.249, 7.555, 6.227], [1.247, 2.517, 6.231], [-1.246, 2.516, 6.232], [-1.247, 5.034, 6.23], [1.243, 5.033, 6.232], [-3.792, 5.033, 6.23], [3.785, 5.036, 6.229], [2.52, 2.524, 7.068], [-2.518, 5.031, 7.07], [2.515, 5.041, 7.077], [2.517, 7.548, 7.074], [0.001, 2.517, 7.17], [-0.003, 5.036, 7.173], [0.012, 7.563, 7.176], [5.028, 5.032, 7.172], [-2.512, 6.297, 7.912], [-2.51, 3.764, 7.929], [2.517, 3.788, 7.931], [2.522, 6.296, 7.941], [0.002, 3.775, 8.093], [0.003, 6.303, 8.094], [0.002, 1.252, 8.093], [0.007, 8.817, 8.11], [-1.337, 6.311, 8.891], [-3.693, 6.281, 8.886], [1.329, 3.777, 8.91], [-1.323, 3.778, 8.91], [-3.684, 3.771, 8.922], [3.695, 3.791, 8.919], [1.339, 6.288, 8.926], [3.703, 6.307, 8.926], [1.66, 2.496, 9.674], [-1.651, 5.058, 9.677], [-1.75, 7.576, 9.724], [-3.275, 5.023, 9.726], [1.682, 7.541, 9.743], [1.71, 5.025, 9.766], [3.355, 5.053, 9.743], [-1.71, 2.532, 9.768], [-1.119, 5.115, 10.938], [1.126, 2.44, 10.936], [-1.479, 7.668, 11.064], [-3.551, 4.925, 11.064], [1.246, 7.507, 11.059], [3.795, 5.087, 11.058], [1.372, 5.011, 11.129], [-1.366, 2.546, 11.13], [-0.255, 6.555, 12.051], [0.26, 1.002, 12.051], [2.087, 3.416, 12.411], [-2.086, 4.14, 12.41], [2.52, 6.295, 12.355], [-2.518, 6.295, 14.183], [0.51, 5.22, 14.208], [-0.507, 2.335, 14.208], [1.437, 8.222, 14.249], [3.601, 4.368, 14.249], [-0.506, 7.265, 15.699], [-4.529, 5.325, 15.699], [1.541, 3.289, 15.731], [-1.54, 4.265, 15.732], [2.518, 6.295, 15.755], [-2.517, 6.295, 17.404], [1.499, 8.317, 17.41], [0.498, 5.282, 17.411], [-0.497, 2.272, 17.412], [3.536, 4.272, 17.41], [-4.533, 5.282, 19.011], [-0.503, 7.308, 19.011], [-1.512, 4.277, 19.012], [2.517, 6.295, 19.012], [1.51, 3.277, 19.011], [-2.518, 6.295, 20.618], [1.499, 8.317, 20.612], [0.497, 5.282, 20.611], [-0.497, 2.272, 20.611], [3.536, 4.272, 20.612]]}}], "notes_on_the_results": {"notes": ["the search could add or remove atoms at the chemical potentials given, as if from a reservoir, and the interface energy includes what that gained; had the two crystals been their only source, with pure elements left over, the same cells would give −4.83 J/m², or less if those elements reacted in turn"]}, "run_times": ["structure search with the learned potential PET-MAD (221 atoms): 2,181 s on 16 vCPUs (AMD EPYC).", "r²SCAN relaxation in our DFT code (221 atoms): 426 s on 16 vCPUs (AMD EPYC).", "r²SCAN single point in our DFT code (221 atoms): 679 s on 16 vCPUs (AMD EPYC)."]}